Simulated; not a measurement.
{"formula": "Sr3MoO6", "space_group": "R-3", "property": "surface energy and band edges", "of": {"face": "(1 0 -1 1)", "terminations": ["half a plane of O, with Sr at 0.16 Å beneath it as cut", "half a plane of O, with SrO2 at 1.14 Å beneath it as cut"]}, "method": {"name": "r²SCAN on a slab", "program": "dft"}, "notes": ["The cut leaves half of one plane on each side, and a face that ends in a whole plane can have very different values.", "The cut breaks 11.8 Sr–O (2.46 to 2.58 Å) and 3.2 Mo–O (1.93 to 1.94 Å) bonds per nm², for the two new faces together.", "The slab's two sides differ, so its energy and stress are their means, and any pair of numbers is in the order of the terminations.", "The slab is bare and stoichiometric. A learned potential (PET-OMat) chose its cut.", "The remaining notes are on the crystal's structure and ground state.", "The gap in r²SCAN is typically 20 to 30% too narrow, by our tests."], "caution": "Some of these results are doubtful; see the notes after them.", "structure": {"cell": {"a": 9.817, "c": 11.451}, "sites": [["Sr", "18f", 0.0411, 0.2698, 0.2052], ["Mo", "3a", 0, 0, 0], ["Mo", "3b", 0, 0, 0.5], ["O", "18f", 0.0259, 0.1709, 0.9014], ["O", "18f", 0.0255, 0.1763, 0.4069]], "relaxed_in": "r²SCAN", "starting_structure": "a calculated one from the Alexandria database", "slab": {"atoms": 120, "thickness_A": 20.5, "surface_cell": {"a": 6.83, "b": 13.67, "gamma": 88.2}}}, "values": {"mean_surface_energy_J_per_m2": null, "ionisation_energy_eV": null, "electron_affinity_eV": null}, "ground_state": {"method": "r²SCAN", "program": "dft", "energy_above_hull_meV_per_atom": 27, "magnetic_order": "none"}, "notes_on_the_results": {"notes": ["As cut, the slab has an electric field inside, from a polar cut or from charge that passes between its sides, and it wasn't relaxed. Another termination of this face needn't have one. Such a field tilts a slab's levels, and makes its energy depend on its thickness. So its figures are unreliable, and none is given as a value.", "The remaining notes are on the crystal's structure and ground state.", "The crystal lies 27 meV per atom above another structure of this formula, one built by analogy with a form of Sr₃WO₆, in space group P1."], "on_the_method": {"known_error": "None applies, since it gives no value."}}, "run_times": {"this_property": ["The learned potential PET-OMat, first guess at the structure, which DFT may not use (20 atoms): 10 s on 4 vCPUs (AMD EPYC).", "The learned potential PET-OMat, screening and relaxations of candidate slabs, 4 runs (at most 128 atoms): from 2.2 min (1 face) to 10 min (14 faces) on 16 vCPUs (AMD EPYC), summing to 19 min.", "r²SCAN relaxation in a fixed cell, 6 runs (cell with vacuum): from 46 s (60 atoms, 6 k-points, 7 steps) to 2.4 min (160 atoms, 3 k-points, 8 steps) on 16 vCPUs, summing to 7.9 min.", "r²SCAN single point, 17 runs: from 14 s (40 atoms, 24 k-points) to 17 min (120 atoms, 32 k-points, cell with vacuum) on 16 vCPUs, summing to 40 min.", "r²SCAN single point, 4 runs (20 atoms): from 12 s (36 k-points) to 48 s (54 k-points) on 4 vCPUs (Intel Xeon), summing to 86 s.", "r²SCAN single point with band energies, 3 runs (cell with vacuum): from 3.1 min (100 atoms, 9 k-points, bands at 17 k-points) to 3.6 min (160 atoms, 3 k-points, bands at 11 k-points) on 16 vCPUs (Intel Xeon), summing to 10 min.", "r²SCAN single point with band energies, 2 runs (20 atoms, bands at 1 k-point): 8 s (3×3×3 k-mesh) and 25 s (32 k-points) on 4 vCPUs (Intel Xeon).", "HSE06 single point with band energies (20 atoms, 32 k-points, bands at 1 k-point): 23 s on 16 vCPUs (AMD EPYC).", "HSE06 single point, 3 runs (cell with vacuum): from 1.8 min (60 atoms, 4 k-points) to 5.0 min (100 atoms, 2 k-points) on 16 vCPUs (Intel Xeon), summing to 8.6 min.", "Together these used 23 vCPU-hours.", "These runs were for 5 cuts of its faces together."]}}